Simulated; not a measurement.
{"formula": "MgPdPtZn", "space_group": "I-4m2", "property": "orbital make-up of the electronic states", "method": {"name": "r²SCAN, with Löwdin's projections of the states", "program": "our DFT code", "known_error": "In our tests on 61 crystals, our DFT code and VASP agreed within 0.05 eV on a centre and 1 point on a share nine times in ten, but another choice of orbitals often changes a share by 10 to 60% of itself, and typically moves a centre by 0.1 eV, or by 0.3 for an early metal's d and 0.7 for a metal's p."}, "notes": ["Our DFT code projects the states on free atoms' orbitals, made orthogonal by Löwdin's method, and our own script averages over energy, so counts and shares are approximate.", "A shell's centre is the mean energy of the middle 80% of its filled states, over all its element's atoms, and its marks are the means around their 10% and 90% points. Its count includes its share of the bonds, so a formally empty shell has one too.", "In our tests against measurement (in arXiv:1505.05245 and arXiv:2007.11150), r²SCAN put the d states of Zn and Cd 1.6 to 3.2 eV too high.", "Energies are from the Fermi level, and states are counted down to −12 eV, or −17 for Zn 3d. A shell may have gaps between its marks, so its centre is a mean and needn't be a level. Weight in a distant band can pull a mark far out, and the centre too.", "Densities of states are of both spins, and are converged to about 5%, except beside narrow peaks and in dips. Those at the Fermi level are averaged over about 0.1 eV, so beside a steep edge they take in its tail.", "These states are calculated without spin–orbit coupling, which would split Pt 5d."], "caution": "Some of these results are doubtful; see the notes after them.", "values": {"filled_shells": {"Pd 4d": {"electrons_per_atom": 9.6, "centre_eV": -3.22, "lower_mark_eV": -5.1, "upper_mark_eV": -1.9}, "Pt 5d": {"electrons_per_atom": 9.4, "centre_eV": -3.32, "lower_mark_eV": -5.2, "upper_mark_eV": -1.8}, "Zn 3d": {"electrons_per_atom": 10.0, "centre_eV": -7.35, "lower_mark_eV": -7.5, "upper_mark_eV": -6.6}}, "states_at_the_fermi_level_per_eV_per_atom": 0.2, "mean_states_per_eV_per_atom_in_ranges_from_the_fermi_level": {"−1.5 to 0 eV": 0.29, "−0.3 to 0 eV": 0.2, "0 to 0.3 eV": 0.2, "0 to 1.5 eV": 0.28}, "shares_at_the_fermi_level_percent": {"Pt 5d": 13, "Pd 4d": 12, "Zn 3d": 1, "the rest": 74}, "states_at_the_fermi_level_per_eV_per_atom_of_its_element": {"Pd 4d": 0.096, "Pt 5d": 0.1, "Zn 3d": 0.006}}, "structure": {"cell": {"a": 4.143, "c": 6.843}, "sites": [["Mg", "2a", 0, 0, 0], ["Pd", "2c", 0, 0.5, 0.25], ["Pt", "2d", 0, 0.5, 0.75], ["Zn", "2b", 0, 0, 0.5]], "relaxed_in": "r²SCAN", "starting_structure": "a calculated one from the Open Quantum Materials Database"}, "ground_state": {"method": "r²SCAN", "program": "our DFT code", "energy_above_hull_meV_per_atom": 19, "magnetic_order": "none"}, "notes_on_the_results": {"notes": ["Within 1.5 eV of the Fermi level the density of states, per eV and atom and averaged over about 0.1 eV, is highest (0.54) at the lower end of that range. Within 1.5 eV of the Fermi level it is lowest (0.20) at +0.05 eV.", "The rest of the states lies in shells that aren't named, such as most elements' outer s, or in no orbital, as between the atoms. At the Fermi level it is so large that the named shells are a poor description. Most metals' empty p shells aren't projected on, so their neighbours' counts and shares take in part of that weight."]}, "run_times": {"this_property": ["Our DFT code, r²SCAN single point with density of states (4 atoms, 10×10×10 k-mesh, 19×19×19 k-mesh for the density of states): 30 s on 4 vCPUs (AMD EPYC)."]}}